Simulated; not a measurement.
{"formula": "Cs2HgSn3Br8", "space_group": "R3m", "property": "Mössbauer parameters", "of": {"nucleus": "119Sn"}, "method": {"name": "r²SCAN+rVV10", "program": "dft", "known_error": "In our tests its isomer shifts missed 27 measured ones by 0.12 mm/s on average, and its splittings were typically a quarter off, and too large for tin(II)."}, "notes": ["The parameters are for atoms at rest. Velocities are for the γ ray of 23.87 keV. The splitting has the sign of eQVzz, for the excited level's tabulated quadrupole moment Q of −132 mb (Stone, IAEA, INDC(NDS)-0833, 2021).", "The isomer shift is against CaSnO₃ or SnO₂, from the density at the nucleus by a straight line that is fitted to the measured shifts of 27 sites. How well it ranks similar crystals hasn't been tested.", "Spin–orbit coupling is left out, which can move the gradients at and beside Hg and Sn. In our tests it moved some heavy elements' by next to nothing, and Bi's in Bi₂Se₃ by over half.", "The remaining notes are on the crystal's structure and ground state.", "The gap of a halide in r²SCAN+rVV10 is typically 25 to 35% too narrow, by our tests."], "values": {"sites": {"Sn": {"isomer_shift_mm_per_s": 4.25, "quadrupole_splitting_mm_per_s": -0.36, "Vzz_1e21_V_per_m2": 4.14, "asymmetry": 0.47, "Vzz_axis": "at 83° to its shortest bond (to Br)"}}}, "structure": {"cell": {"a": 8.62, "c": 27.278}, "sites": [["Cs", "3a", 0, 0, 0], ["Cs", "3a", 0, 0, 0.3574], ["Hg", "3a", 0, 0, 0.6462], ["Sn", "9b", 0.1638, 0.8362, 0.8352], ["Br", "3a", 0, 0, 0.2308], ["Br", "3a", 0, 0, 0.773], ["Br", "9b", 0.1561, 0.8439, 0.1037], ["Br", "9b", 0.1743, 0.8257, 0.5634]], "relaxed_in": "r²SCAN+rVV10", "starting_structure": "a calculated one from the Alexandria database"}, "ground_state": {"method": "r²SCAN+rVV10", "program": "dft", "energy_above_hull_meV_per_atom": 137, "magnetic_order": "none"}, "notes_on_the_results": {"notes": ["By Löwdin's projections, Sn's valence shell holds 1.97 s and 1.43 p electrons, of which the p orbital along the axis of Vzz holds 0.45 electrons, and the two across it 0.49 each on average. These counts move charge from anions to cations, so they compare only between sites with like neighbours, and to about 0.03 electron. In our tests an imbalance of under 0.2 electron followed the gradient poorly. In a few test crystals an s electron was worth about +3.6 mm/s of shift, and a p electron −0.4."]}, "run_times": {"this_property": ["r²SCAN+rVV10 single point with electric field gradients (14 atoms, 108 k-points): 20 s on 16 vCPUs (Intel Xeon).", "r²SCAN+rVV10 single point (14 atoms, 108 k-points): 21 s on 16 vCPUs (Intel Xeon).", "Together these used 11 vCPU-minutes."]}}